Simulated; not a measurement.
{"film": "hydrogenated amorphous silicon nitride (SiN:H) with 20% H", "guest": "Zn", "charge": "0", "method": "Plane-wave PAW DFT in our DFT code, at Γ, in fixed periodic cells with one added atom of the guest. Many starts were proposed by a learned potential, and r²SCAN found every structure here, with a cutoff of 330 eV, coarse grids and a held total spin. Energies are single points at those structures, with a free spin and the program's search for lower electronic states, in r²SCAN, r²SCAN+rVV10 and PBEsol at 570 eV, and in HSE06 and DD-PBE0 at 510 eV. (The cutoffs are smooth, and the program's warnings quote their upper ends, 10% higher.) Another method may prefer another site, spin or path than r²SCAN's. DD-PBE0 is PBE0 with 1/ε∞ of exact exchange, here 0.28. A full shell with a wide gap was tested for a magnetic state only in r²SCAN. There is no spin–orbit coupling, and no thermal or zero-point term. A cell's highest filled and lowest empty Kohn–Sham levels are given where they lie at the guest, shifted for its images, which can put them outside the gap.", "cells": "The film is modelled by 5 periodic cells, with no surface, which were chosen from 12 for a low energy and a wide gap. Each was built from chosen groups, with no dangling bond, by Wooten, Winer and Weaire's bond switching on our own rough springs, at a chosen 2.5 g/cm³, so its chemistry is assumed, and a deposited film has more defects. The learned potential PET-MAD-S 1.6 then relaxed each, with or without a brief anneal, and kept whichever of 40 or more local disturbances lowered it, and r²SCAN+rVV10 relaxed it to zero stress. This record uses 4 of them. Once relaxed, the fourth has one twofold N.", "check_against_measurements": "This film and charge haven't been checked. In the method's main check, which it missed, singly charged ions' barriers in SiO₂ and As₂Se₃ were about a quarter too low. Six looser comparisons were from 56% too low to 31% too high, and four disputed or doubtful measurements were missed by factors of 2 to 9.", "known_errors": "Cells' barriers scatter by a median 21% of their mean. A missed chain leaves a barrier too high, and a missed site too low. Searched twice as hard from another seed, 11 barriers under 2.8 eV moved by a mean of 7% (37% at worst). Higher ones are usually too high: 11 moved by a mean of 12% (39% at worst), mostly downwards. The RPA, at r²SCAN's structures, differed from 113 full shells' barriers by a mean of 4%, and VASP's r²SCAN from 14 barriers by 1%. In cells four times as large, 9 barriers at charge +1 moved by a mean of 1.4%, and 3 other saddles weren't found again. Real films have rarer and deeper traps, and other defects, than a few small cells do.", "film_alone": {"atoms_in_a_cell": {"Si": 44, "N": 62, "H": 26}, "density_g_per_cm3": 2.55, "r²SCAN_permittivity_at_Γ_as_a_median_of_three_cells": {"static": 6.71, "optical": 3.53}, "gap_at_Γ_eV": {"r²SCAN": 4.3, "r²SCAN+rVV10": 4.19, "PBEsol": 3.71, "HSE06": 5.17, "DD-PBE0": 6.19}, "flaws_summed_over_these_cells": {"N with 4 bonds": 1, "N with 2 bonds": 1}}, "definitions": "A cell's barrier is the highest top on the lowest chain of hops found that takes the guest from its lowest site to a site at least 10 Å away, and counts from the lowest site. The search, in r²SCAN, pulled the guest from the low sites in many directions, ran elastic bands between some of them, converged the saddles that mattered, and relaxed to both sides of each. The other methods were run only at the first site and r²SCAN's one or two highest tops, so they can miss their own highest. It's that atom's own barrier, with no field and no other defect. The charge is the whole cell's, and the barrier has no correction for its images. The film's strain energy is that of its atoms as they stand, with the guest taken away, over the untouched film. Its lasting change compares the last site with the first, each emptied and relaxed. Two of the film's atoms count as bonded up to 0.33 Å over their covalent radii's sum, unless both are Si, Ge, B or P and they share two or more N, O or C neighbours. A bond is listed as broken or made only if their distance also changes by over 0.5 Å, and a metal's contacts with metals, Si or Ge aren't listed.", "this_charge's_mean_energy_over_the_stablest_at_mid-gap_eV": {"r²SCAN": 0.0, "HSE06": 0.0}, "mean_barrier_eV": {"r²SCAN": 2.34, "r²SCAN+rVV10": 2.33, "PBEsol": 2.06, "HSE06": 2.38, "DD-PBE0": 2.44}, "methods_spread_percent_of_r²SCAN's": 16, "methods_agree_on_the_cells'_order": false, "rates": {"about": "log₁₀ of the rate a second of such a move, from each method's mean barrier, with an assumed prefactor of 10¹³ a second, no field, and the film and the charge unchanged. An error of 0.2 eV is 1.5 powers of ten at 400 °C.", "100 °C": {"r²SCAN": -18.6, "r²SCAN+rVV10": -18.5, "PBEsol": -14.8, "HSE06": -19.1, "DD-PBE0": -20.0, "r²SCAN's_slowest_and_fastest_cells": [-22.8, -12.4]}, "400 °C": {"r²SCAN": -4.5, "r²SCAN+rVV10": -4.4, "PBEsol": -2.4, "HSE06": -4.8, "DD-PBE0": -5.3, "r²SCAN's_slowest_and_fastest_cells": [-6.9, -1.1]}}, "by_cell": {"cell 1": {"search": "7 paths that a learned potential proposed, 179 pulls (8 of them drawing together atoms of the film that had lost a bond) and 10 bands met 98 sites and 30 converged saddles, in 8,044 force calls, of which the last 3,672 gained little or nothing.", "barrier_eV": {"r²SCAN": 2.26, "r²SCAN+rVV10": 2.24, "PBEsol": 1.93, "HSE06": 2.33, "DD-PBE0": 2.39}, "r²SCAN": {"lowest_site": {"film's_bonds_changed": {"broken": {"N–H": 1}}, "neighbours_Å": "H 1.51, N 1.91, N 2.23", "guest's_Bader_charge_e": 0.98, "cell's_moment_μB": 0, "film's_strain_energy_eV": 5.12, "atoms_within_3.6_Å_of_the_guest_xyz": "H -0.80 -1.24 -0.35; N 0.65 1.54 0.93; N 2.03 -0.19 -0.90; H 2.21 0.63 -0.31; H -1.72 -1.70 1.03; N -1.75 1.31 -1.55; H -1.90 1.83 -0.69; H 1.14 -2.62 -0.11; Si 0.93 1.24 2.61; Si 0.15 3.12 0.50; Si 1.95 0.30 -2.57; H -2.76 -1.59 -0.64; H 0.34 -2.45 -2.27; N 1.37 -0.37 3.05; N 1.05 1.76 -2.69; H 2.19 -0.68 2.54; Si -0.64 2.32 -2.48; N 0.51 -2.75 2.18; Si 3.23 -1.41 -0.56; H 1.27 -0.78 -3.27; N -0.61 1.33 3.29"}, "highest_top": {"distance_from_the_lowest_site_Å": 8.4, "film's_bonds_changed_since_then": {"broken": {"N–H": 1}, "made": {"N–H": 1}}, "neighbours_Å": "H 1.66, N 2.20", "guest's_Bader_charge_e": 0.53, "cell's_moment_μB": 0, "film's_strain_energy_eV": 3.07, "atoms_within_3.6_Å_of_the_guest_xyz": "H 1.21 0.94 -0.64; N -1.66 1.36 0.48; H 0.40 0.86 2.06; N -1.08 -2.29 -0.33; H -1.08 -1.93 -1.29; Si -1.49 2.22 -1.07; N -1.56 1.13 -2.37; N 1.88 -2.42 0.13; H 1.93 -2.13 1.10; H -0.23 2.99 -1.07; N 2.33 1.86 -1.21; Si 2.92 -1.30 -0.79; Si 0.39 -3.26 -0.20; Si -3.24 0.46 0.37; N 3.27 -0.11 0.52; H 0.08 2.93 1.76; N 2.35 -0.70 -2.44; Si -1.36 2.64 1.81"}, "hops": [{"top_eV": 1.9, "neighbours_at_the_top_Å": "H 1.67, N 2.16, N 2.35, N 2.47", "next_site_eV": 0.91, "neighbours_there_Å": "N 2.47", "guest_moves_Å": 1.5, "film's_largest_move_Å": 2.4, "lesser_sites_passed": 3}, {"top_eV": 1.22, "neighbours_at_the_top_Å": "H 1.91, H 2.12", "next_site_eV": 0.82, "neighbours_there_Å": "N 2.51", "guest_moves_Å": 3.8, "film's_largest_move_Å": 0.5}, {"top_eV": 2.24, "neighbours_at_the_top_Å": "H 1.59, H 2.04, N 2.04", "next_site_eV": 0.19, "neighbours_there_Å": "H 1.49, N 1.82, H 1.96", "guest_moves_Å": 1.4, "film's_largest_move_Å": 3.1}, {"top_eV": 1.76, "neighbours_at_the_top_Å": "H 1.48, H 1.71, N 1.82", "next_site_eV": 1.07, "neighbours_there_Å": "H 1.48, N 1.90", "guest_moves_Å": 2.8, "film's_largest_move_Å": 5.3, "lesser_sites_passed": 1}, {"top_eV": 2.26, "neighbours_at_the_top_Å": "H 1.66, N 2.20", "next_site_eV": 1.49, "neighbours_there_Å": "N 2.46", "guest_moves_Å": 1.0, "film's_largest_move_Å": 3.0, "lesser_sites_passed": 1}, {"top_eV": 1.76, "neighbours_at_the_top_Å": "H 2.00", "next_site_eV": 1.36, "neighbours_there_Å": "N 2.48", "guest_moves_Å": 3.7, "film's_largest_move_Å": 0.4}], "film's_bonds_changed_at_the_end": {"made": {"N–H": 1}}, "lasting_change_in_the_film_eV": 0.0}}, "cell 2": {"search": "12 paths that a learned potential proposed, 304 pulls (56 of them drawing together atoms of the film that had lost a bond) and 9 bands met 186 sites and 52 converged saddles, in 16,539 force calls, of which the last 4,117 gained little or nothing.", "barrier_eV": {"r²SCAN": 2.65, "r²SCAN+rVV10": 2.63, "PBEsol": 2.21, "HSE06": 2.68, "DD-PBE0": 2.74}, "r²SCAN": {"lowest_site": {"film's_bonds_changed": {"broken": {"N–H": 1}}, "neighbours_Å": "H 1.52, N 1.91, N 2.24", "guest's_Bader_charge_e": 0.95, "cell's_moment_μB": 0, "film's_strain_energy_eV": 5.17, "atoms_within_3.6_Å_of_the_guest_xyz": "H -0.01 0.04 1.52; N 0.94 -0.52 -1.58; N -2.01 0.72 -0.69; H -0.76 2.05 1.01; N -0.49 2.64 0.23; H 1.91 -0.44 1.87; H -2.33 0.15 -1.47; Si -1.38 2.26 -1.19; Si 0.77 0.73 -2.76; Si 0.81 -2.25 -1.89; H -1.81 -2.18 1.29; H 2.28 2.25 0.36; N -0.40 2.00 -2.50; H -1.31 -0.03 3.00; H 0.25 -2.13 2.49; H -0.65 -2.50 -2.11; H 0.84 -3.32 0.21; Si -3.32 0.93 0.46"}, "highest_top": {"distance_from_the_lowest_site_Å": 4.8, "film's_bonds_changed_since_then": {"made": {"N–H": 1}}, "neighbours_Å": "H 1.96, H 2.00, N 2.15, N 2.25, Si 2.51", "guest's_Bader_charge_e": 0.81, "cell's_moment_μB": 0, "highest_filled_level": {"over_the_film's_valence_edge_eV": 1.03, "share_on_the_guest": 0.13}, "lowest_empty_level": {"over_the_film's_valence_edge_eV": 3.94, "share_on_the_guest": 0.26}, "film's_strain_energy_eV": 4.87, "atoms_within_3.6_Å_of_the_guest_xyz": "H 1.44 1.33 0.06; H 1.55 -0.40 1.19; N 0.26 -1.97 -0.84; N -1.70 1.31 -0.65; Si 0.80 -2.17 0.99; H -0.75 0.42 2.45; H -1.46 2.15 -0.10; H -0.63 -2.45 -0.98; N -1.21 -0.42 2.77; Si 2.93 1.29 0.52; N 2.97 -0.05 1.55; Si 1.34 -2.23 -2.16; Si -1.64 1.78 -2.41; H 3.10 0.49 -1.55; N 2.20 -0.78 -2.61; Si -3.40 0.85 -0.05; N 1.02 -1.94 2.74"}, "hops": [{"top_eV": 1.77, "neighbours_at_the_top_Å": "H 1.80, H 1.84, N 1.92", "next_site_eV": 0.9, "neighbours_there_Å": "N 1.96, N 1.96", "guest_moves_Å": 1.9, "film's_largest_move_Å": 2.2}, {"top_eV": 1.89, "neighbours_at_the_top_Å": "H 1.72, H 1.78, N 1.91", "next_site_eV": 0.53, "neighbours_there_Å": "H 1.48, N 1.82", "guest_moves_Å": 1.3, "film's_largest_move_Å": 2.1}, {"top_eV": 2.59, "neighbours_at_the_top_Å": "H 1.72, N 2.16, N 2.43, N 2.46", "next_site_eV": 0.63, "neighbours_there_Å": "H 1.46, N 1.83", "guest_moves_Å": 3.3, "film's_largest_move_Å": 2.8, "lesser_sites_passed": 7}, {"top_eV": 2.5, "top_is": "the highest point of a pull or a band, as no saddle converged", "neighbours_at_the_top_Å": "N 1.99, N 2.12, N 2.17, N 2.24", "next_site_eV": 1.4, "neighbours_there_Å": "H 1.73, H 1.79, N 2.06, N 2.11", "guest_moves_Å": 5.5, "film's_largest_move_Å": 5.8, "lesser_sites_passed": 6}, {"top_eV": 2.65, "neighbours_at_the_top_Å": "H 1.96, H 2.00, N 2.15, N 2.25, Si 2.51", "next_site_eV": 1.09, "neighbours_there_Å": "N 2.16, N 2.29, Si 2.40", "guest_moves_Å": 0.6, "film's_largest_move_Å": 3.1}, {"top_eV": 2.29, "neighbours_at_the_top_Å": "H 2.04, N 2.40, N 2.49, Si 2.50, Si 2.73, Si 2.81", "next_site_eV": 1.48, "neighbours_there_Å": "H 2.11", "guest_moves_Å": 7.9, "film's_largest_move_Å": 1.3, "lesser_sites_passed": 3}], "film's_bonds_changed_at_the_end": {"made": {"N–H": 1}}, "lasting_change_in_the_film_eV": 0.0}}, "cell 3": {"search": "330 pulls and 35 bands met 107 sites and 22 converged saddles, in 12,212 force calls, of which the last 3,907 gained little or nothing.", "barrier_eV": {"r²SCAN": 1.88, "r²SCAN+rVV10": 1.88, "PBEsol": 1.78, "HSE06": 1.92, "DD-PBE0": 1.96}, "r²SCAN": {"lowest_site": {"film's_bonds_changed": {"broken": {"N–H": 1}}, "neighbours_Å": "H 1.54, N 1.91, N 2.10, N 2.50", "guest's_Bader_charge_e": 1.0, "cell's_moment_μB": 0, "film's_strain_energy_eV": 5.29, "atoms_within_3.6_Å_of_the_guest_xyz": "H -0.66 -1.09 -0.87; N -0.03 1.90 0.21; N 0.09 -1.30 1.65; H -0.42 -2.00 1.10; N 2.09 -1.37 0.06; H -1.76 -0.58 -1.81; H 1.92 -2.16 -0.56; H -2.33 -0.37 1.87; Si 1.74 -1.75 1.73; H -2.78 1.10 0.65; Si 0.55 2.84 -1.10; H -1.93 -2.43 0.09; Si -0.23 2.67 1.74; N 0.67 -0.43 -3.25; Si 3.31 -0.24 -0.50; N 3.12 0.99 0.77; N -2.05 -0.10 -2.67; Si -0.66 0.76 -3.28; N 0.27 2.19 -2.70; Si -0.70 -1.33 3.17"}, "highest_top": {"distance_from_the_lowest_site_Å": 3.8, "film's_bonds_changed_since_then": "none", "neighbours_Å": "H 1.51, H 1.96, N 2.14, N 2.46", "guest's_Bader_charge_e": 0.94, "cell's_moment_μB": 0, "lowest_empty_level": {"over_the_film's_valence_edge_eV": 3.82, "share_on_the_guest": 0.25}, "film's_strain_energy_eV": 5.74, "atoms_within_3.6_Å_of_the_guest_xyz": "H 0.40 1.35 -0.55; H 1.29 -0.83 -1.21; H -1.30 1.13 1.26; N -1.47 -1.45 0.53; N 0.33 -0.97 2.23; Si -2.26 0.00 1.32; Si -0.05 -2.39 1.28; H 1.94 2.12 0.55; H 1.30 -0.83 2.52; Si 1.98 -2.17 -1.13; H -2.24 1.17 -1.92; N 1.01 -3.02 0.08; H -1.06 3.01 -0.65; N -2.57 0.24 -2.14; H 1.05 2.14 -2.39; N 0.81 2.25 2.58"}, "hops": [{"top_eV": 1.01, "neighbours_at_the_top_Å": "H 1.49, N 1.84, H 2.05", "next_site_eV": 0.65, "neighbours_there_Å": "H 1.52, N 1.94, N 2.08", "guest_moves_Å": 0.2, "film's_largest_move_Å": 2.4}, {"top_eV": 1.88, "neighbours_at_the_top_Å": "H 1.51, H 1.96, N 2.14, N 2.46", "next_site_eV": 1.03, "neighbours_there_Å": "H 1.54, N 2.05, N 2.16", "guest_moves_Å": 4.6, "film's_largest_move_Å": 1.8, "lesser_sites_passed": 3}, {"top_eV": 1.52, "neighbours_at_the_top_Å": "H 1.49, N 2.02, N 2.05", "next_site_eV": 0.93, "neighbours_there_Å": "H 1.52, N 2.04, N 2.24, N 2.48", "guest_moves_Å": 1.3, "film's_largest_move_Å": 3.9}, {"top_eV": 1.44, "neighbours_at_the_top_Å": "H 1.51, N 2.05, N 2.40", "next_site_eV": 0.86, "neighbours_there_Å": "H 1.59, N 2.05, N 2.08, N 2.30", "guest_moves_Å": 2.6, "film's_largest_move_Å": 1.3}, {"top_eV": 1.36, "neighbours_at_the_top_Å": "H 1.72, N 1.95, N 2.28, Si 2.40, N 2.47, N 2.52", "next_site_eV": 0.67, "neighbours_there_Å": "H 1.87, N 1.96, N 2.09, N 2.17", "guest_moves_Å": 2.4, "film's_largest_move_Å": 0.8}, {"top_eV": 1.44, "neighbours_at_the_top_Å": "N 1.92, N 2.06", "next_site_eV": 1.11, "neighbours_there_Å": "N 1.93, N 2.08, N 2.15", "guest_moves_Å": 3.1, "film's_largest_move_Å": 1.1, "lesser_sites_passed": 1}], "film's_bonds_changed_at_the_end": {"made": {"Si–H": 1}}, "lasting_change_in_the_film_eV": 3.9}}, "cell 4": {"search": "11 paths that a learned potential proposed, 226 pulls (41 of them drawing together atoms of the film that had lost a bond) and 8 bands met 149 sites and 44 converged saddles, in 12,441 force calls, of which the last 3,777 gained little or nothing.", "barrier_eV": {"r²SCAN": 2.59, "r²SCAN+rVV10": 2.59, "PBEsol": 2.31, "HSE06": 2.6, "DD-PBE0": 2.66}, "r²SCAN": {"lowest_site": {"film's_bonds_changed": {"broken": {"N–H": 1}}, "neighbours_Å": "H 1.58, N 1.96, N 1.98", "guest's_Bader_charge_e": 1.02, "cell's_moment_μB": 0, "film's_strain_energy_eV": 5.47, "atoms_within_3.6_Å_of_the_guest_xyz": "H -1.33 -0.84 0.07; N 0.14 1.94 -0.25; N 1.35 -1.44 -0.17; H -1.83 0.10 -1.71; H -2.59 -0.13 0.53; N -1.57 0.20 -2.68; Si -1.24 2.86 0.18; Si 1.64 2.55 -0.82; Si 1.23 -2.64 -1.35; Si 2.66 -1.53 0.94; N 1.44 0.23 -2.88; Si -0.09 -0.52 -3.20; N 2.92 1.51 -0.07; N 2.65 -0.29 2.10; N -3.44 0.44 0.65; H 1.71 2.16 2.22; Si 2.82 1.36 1.67; N -1.69 2.53 1.88; N -0.14 -2.70 2.35; N 0.33 -2.19 -2.82"}, "highest_top": {"distance_from_the_lowest_site_Å": 10.1, "film's_bonds_changed_since_then": {"broken": {"N–H": 1}, "made": {"Si–H": 1, "N–H": 1}}, "neighbours_Å": "N 1.90, N 1.91, N 2.00, H 2.12", "guest's_Bader_charge_e": 1.11, "cell's_moment_μB": 0, "film's_strain_energy_eV": 6.09, "atoms_within_3.6_Å_of_the_guest_xyz": "N -0.24 0.12 -1.88; N -0.71 0.38 1.73; N 1.74 0.57 0.82; H -0.19 2.08 0.40; Si 0.88 -1.20 -2.00; H 2.05 1.43 0.37; N -0.08 -2.37 -1.05; Si -1.59 1.75 1.15; Si 0.85 0.94 2.32; Si -1.88 0.64 -1.74; H -1.19 -0.23 2.38; N -2.36 1.65 -0.36; Si 2.83 -0.73 0.44; N 2.59 -1.10 -1.29; N -2.82 -0.90 -1.43; Si -1.76 -2.31 -1.72; N 2.47 -1.78 1.82; H -1.86 -2.35 1.91"}, "hops": [{"top_eV": 1.3, "top_is": "the highest point of a pull or a band, as no saddle converged", "neighbours_at_the_top_Å": "N 1.91, N 1.99, N 2.37", "next_site_eV": 0.03, "neighbours_there_Å": "H 1.55, N 1.99, N 2.00", "guest_moves_Å": 0.3, "film's_largest_move_Å": 3.0, "lesser_sites_passed": 3}, {"top_eV": 1.06, "neighbours_at_the_top_Å": "H 1.54, N 1.96, N 2.13", "next_site_eV": 0.81, "neighbours_there_Å": "H 1.48, N 1.88, N 2.40", "guest_moves_Å": 1.0, "film's_largest_move_Å": 1.4, "lesser_sites_passed": 1}, {"top_eV": 1.83, "neighbours_at_the_top_Å": "H 1.71, N 1.94", "next_site_eV": 0.82, "neighbours_there_Å": "N 2.08", "guest_moves_Å": 0.8, "film's_largest_move_Å": 3.4, "lesser_sites_passed": 1}, {"top_eV": 1.29, "neighbours_at_the_top_Å": "N 2.36", "next_site_eV": 0.64, "neighbours_there_Å": "none (the nearest is H at 2.83)", "guest_moves_Å": 4.8, "film's_largest_move_Å": 1.1}, {"top_eV": 2.51, "neighbours_at_the_top_Å": "H 1.59, N 2.08", "next_site_eV": 0.13, "neighbours_there_Å": "H 1.53, N 1.97, N 2.15, N 2.30", "guest_moves_Å": 3.8, "film's_largest_move_Å": 2.7}, {"top_eV": 2.59, "neighbours_at_the_top_Å": "N 1.90, N 1.91, N 2.00, H 2.12", "next_site_eV": 2.22, "neighbours_there_Å": "N 1.88, N 2.01, N 2.10, N 2.22", "guest_moves_Å": 2.8, "film's_largest_move_Å": 2.4}], "film's_bonds_changed_at_the_end": {"broken": {"N–H": 1}, "made": {"Si–H": 1, "N–H": 1}}, "lasting_change_in_the_film_eV": 5.21}}}, "doubts": ["Some of these results are doubtful; see the notes after them."], "notes_on_the_results": {"doubts": ["In cell 1 the guest leaves the film damaged, so a lower way probably exists, which may be a collective one.", "In cell 2 the guest leaves the film damaged, so a lower way probably exists, which may be a collective one.", "In cell 3 the guest leaves the film damaged, so a lower way probably exists, which may be a collective one.", "At the lowest site in cell 4, the guest binds to or undoes a flaw of the cell's own (N with 2 bonds), which may hold some of the charge, and may be rarer in a real film.", "In cell 4 the guest leaves the film damaged, so a lower way probably exists, which may be a collective one."]}, "run_times": ["further relaxations at one charge, in r²SCAN at the searches' cutoff, in our DFT code, 4 runs (133 atoms): 881 to 1,037 s each on 8 vCPUs (AMD EPYC).", "a stretch of the search for hops, in r²SCAN at the searches' cutoff, in our DFT code, 16 runs (133 atoms): 523 to 7,749 s each on 8 vCPUs (AMD EPYC, Intel Xeon).", "searches for saddles and their ends with a learned potential, and not DFT, 6 runs (133 atoms): 293 to 832 s each on one shared H100.", "saddles from proposed paths, in r²SCAN at the searches' cutoff, in our DFT code, 3 runs (133 atoms): 3,175 to 7,449 s each on 8 vCPUs (AMD EPYC).", "bands that could complete a lower chain, in r²SCAN at the searches' cutoff, in our DFT code, 3 runs (133 atoms): 28 to 59 s each on one H100.", "single points in r²SCAN, with the search for lower states, in our DFT code, 16 runs (132 to 133 atoms): 42 to 1,932 s each on 8 vCPUs (AMD EPYC, Intel Xeon).", "single points in r²SCAN, then r²SCAN+rVV10, then PBEsol, with the search for lower states, in our DFT code, 11 runs (133 atoms): 48 to 809 s each on 8 vCPUs (AMD EPYC, Intel Xeon).", "single points in HSE06, then DD-PBE0, with the search for lower states, in our DFT code, 5 runs (133 atoms): 12 to 14 s each on one H200.", "relaxations of the film with the guest taken out, in r²SCAN at the searches' cutoff, in our DFT code, 4 runs (132 atoms): 171 to 908 s each on 4 vCPUs (AMD EPYC, Intel Xeon).", "a stretch of the search for hops, in r²SCAN at the searches' cutoff, in our DFT code (133 atoms): 6,655 s on 16 vCPUs (Intel Xeon).", "single points in HSE06, then DD-PBE0, with the search for lower states, in our DFT code, 5 runs (133 atoms): 201 to 313 s each on 16 vCPUs (Intel Xeon).", "single points in HSE06, then DD-PBE0, with the search for lower states, in our DFT code (133 atoms): 16 s on one H100."]}